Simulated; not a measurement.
{"formula": "SrMnO3", "space_group": "P6_3mc", "property": "refractive index and optical absorption", "method": {"name": "r²SCAN+U by independent particles, moved to HSE06's gap, without excitons, local fields, phonons or spin–orbit coupling", "program": "dft", "known_error": "We have no test on magnets, and in our tests on 54 other crystals with direct gaps over 1.2 eV, it missed the refractive index measured below the gap by 3% on average."}, "notes": ["In a magnet one shift for all transitions is crude, and those within an ion's own shell, which colour many such crystals, are missing.", "The onsets share the error of HSE06's gap. In our tests on 44 magnetic insulators of 3d metals, HSE06 missed the measured gap, mostly an edge of absorption, by 0.7 eV on average, and was usually too wide.", "The remaining notes are on the crystal's structure and ground state.", "In our tests on oxides, the gap in r²SCAN with a U missed measured ones by 0.5 eV on average, and was about as often too wide as too narrow.", "r²SCAN+U can choose the wrong magnetic order, or give one to a crystal that really has none."], "structure": {"cell": {"a": 5.479, "c": 4.846}, "sites": [["Sr", "2b", "1/3", "2/3", 0], ["Mn", "2a", 0, 0, 0.1644], ["O", "6c", 0.1536, 0.8464, 0.411]], "relaxed_in": "r²SCAN+U (U = 1.7 eV on Mn)", "starting_structure": "a calculated one from the Alexandria database"}, "values": {"refractive_index_at_long_wavelengths": 2.15, "electronic_permittivity": 4.61, "refractive_index_at_589_nm": 2.23, "refractive_index_at_589_nm_by_polarisation": {"across c": 2.12, "along c": 2.42}, "birefringence_at_long_wavelengths": 0.261, "birefringence_at_589_nm": 0.303, "abbe_number": 19, "onset_of_direct_absorption_at_1_per_μm_eV": 4.29, "onset_above_band_gap_eV": 0.39, "onset_of_direct_absorption_at_10_per_μm_eV": 4.54, "direct_absorption_at_589_nm_per_μm": 0, "efficiency_of_an_ideal_solar_cell_0.5_μm_thick_by_direct_absorption_percent": 0.0}, "measured": ["Measured on SrMnO3 (cubic perovskite, Pm-3m): electronic permittivity 7.6 (ceramic, 300 K, infrared reflectivity above the phonon frequencies)."], "ground_state": {"method": "r²SCAN+U", "program": "dft", "energy_above_hull_meV_per_atom": 49, "magnetic_order": "antiferromagnetic"}, "notes_on_the_results": {"notes": ["Every transition is moved up by 1.15 eV, which makes the least direct gap 3.90 eV, as in HSE06. That is also its band gap.", "The transition across r²SCAN+U's least direct gap is forbidden or nearly so: its Kane energy 2|p|²/m is under 0.01 eV. The first transition at that point whose mean Kane energy is 1 eV or more lies 1.65 eV higher.", "Direct absorption that is under 1 per μm, but can still matter in a thick piece, begins at the least direct gap of 3.90 eV.", "The polarisations' onsets lie close together: their spread, from where one reaches 1 per μm to where all do, is 0.07 eV.", "Up to 11 eV, the mean ε₂, smoothed by 0.1 eV, has peaks of 8.7 at 5.2 eV, 7.2 at 6.5 eV, 4.8 at 7.5 eV and 3.1 at 9.0 eV.", "The remaining notes are on the crystal's structure and ground state.", "The crystal lies 49 meV per atom above another structure of this formula, one from the Materials Project in space group C222_1."]}, "run_times": {"this_property": ["HSE06 single point (20 atoms, 32 k-points, spin-polarised): 36 s on 16 vCPUs (Intel Xeon).", "r²SCAN+U single point with independent-particle optics (20 atoms, 150 k-points, 75-point k-mesh for the optics, 183 bands, k·p interpolation between the k-points, spin-polarised): 47 s on 16 vCPUs (AMD EPYC).", "r²SCAN+U single point with independent-particle optics (20 atoms, 150 k-points, 1 k-point for the optics, 71 empty bands, spin-polarised): 21 s on 16 vCPUs (AMD EPYC).", "Together these used 28 vCPU-minutes."]}}